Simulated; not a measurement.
{"formula": "Sr2CaBiN", "space_group": "P4/mmm", "property": "infrared spectrum", "method": {"name": "r²SCAN+rVV10, from the harmonic vibrations at Γ and the Born charges, with the response to a field in r²SCAN", "program": "dft", "known_error": "In our tests of r²SCAN on 200 measured infrared and Raman lines of 41 crystals, half of the frequencies were within 1.6% and nine in ten within 7%, soft ones worst, but no intensity was compared with a measurement."}, "notes": ["By symmetry, the optical modes are 3A2u + 4Eu, seen in infrared spectra alone; and B2u, seen in neither.", "Only a few kinds of bond are examined in naming a mode's motion, so it may also stretch others.", "The lines are at their harmonic, transverse frequencies. Stability away from Γ wasn't calculated. Intensities are areas, averaged over directions and for a mole of the formula as it's written. A relative one has the largest as 100, and is null where symmetry forbids the line. Brackets give the direction of the field that is absorbed. Only the main shares of the kinetic energy are given.", "The remaining notes are on the crystal's structure and ground state.", "The ground state's two gaps alone don't show whether spin–orbit coupling has inverted the bands.", "Without spin–orbit coupling, the gap in r²SCAN+rVV10 of a compound of Pb, Bi or Po can be far wider than the real one, as it is in PbTe and Bi₂Te₃.", "With spin–orbit coupling a gap in r²SCAN+rVV10 is usually too narrow, unless the bands are inverted, so it needn't be nearer the real one than the gap without."], "caution": "Some of these results are doubtful; see the notes after them.", "structure": {"cell": {"a": 5.196, "c": 4.903}, "sites": [["Sr", "2e", 0, 0.5, 0.5], ["Ca", "1a", 0, 0, 0], ["Bi", "1c", 0.5, 0.5, 0], ["N", "1b", 0, 0, 0.5]], "relaxed_in": "r²SCAN+rVV10", "starting_structure": "a calculated one from the Alexandria database"}, "values": {"infrared_active_lines": 7, "strongest_line_cm-1": 277, "its_intensity_km_per_mol": 3095, "total_intensity_km_per_mol": 5032, "highest_polar_longitudinal_frequency_cm-1": 370, "lines": [{"frequency_cm-1": 72, "symmetry": "Eu (⊥ c)", "relative_intensity": 10, "raman_active": false, "kinetic_energy": "Bi 46%, Sr 27%, Ca 25%"}, {"frequency_cm-1": 91, "symmetry": "A2u (∥ c)", "relative_intensity": 4, "raman_active": false, "kinetic_energy": "Bi 52%, Sr 37%"}, {"frequency_cm-1": 95, "symmetry": "B2u", "relative_intensity": null, "raman_active": false, "kinetic_energy": "Sr 100%"}, {"frequency_cm-1": 104, "symmetry": "Eu (⊥ c)", "relative_intensity": 1, "raman_active": false, "kinetic_energy": "Sr 68%, Ca 26%"}, {"frequency_cm-1": 180, "symmetry": "Eu (⊥ c)", "relative_intensity": 0, "raman_active": false, "kinetic_energy": "Sr 63%, Ca 36%"}, {"frequency_cm-1": 208, "symmetry": "A2u (∥ c)", "relative_intensity": 1, "raman_active": false, "kinetic_energy": "Ca 80%, Sr 20%"}, {"frequency_cm-1": 238, "symmetry": "A2u (∥ c)", "relative_intensity": 46, "raman_active": false, "kinetic_energy": "N 95%", "motion": "stretches Ca–N"}, {"frequency_cm-1": 277, "symmetry": "Eu (⊥ c)", "relative_intensity": 100, "raman_active": false, "kinetic_energy": "N 95%", "motion": "stretches Sr–N"}]}, "ground_state": {"method": "r²SCAN+rVV10", "program": "dft", "energy_above_hull_meV_per_atom": 16, "magnetic_order": "none"}, "notes_on_the_results": {"notes": ["The Born charges, as means over directions and each element's atoms, are 2.40 for Sr, 2.68 for Ca, −3.11 for Bi and −4.37 for N.", "Spin–orbit coupling more than halves the gap in r²SCAN+rVV10, so these values, which leave it out, may be far off."]}, "run_times": {"this_property": ["r²SCAN+rVV10 finite-difference Γ-point phonons with their ground state (5 atoms, 288 k-points): 30 s on 16 vCPUs (AMD EPYC).", "r²SCAN DFPT permittivity and Born charges with their ground state (5 atoms, 288 k-points, 2,048-point k-mesh for the density and further k-points of its own for the field's response): 29 s on 16 vCPUs (AMD EPYC).", "Together these used 16 vCPU-minutes."]}}